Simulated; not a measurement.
{"material": "Y₃Ge₅ on InGaP₂(110)", "family": "semiconductors under one contact", "design": {"semiconductor": "InGaP2", "face": "(110)", "contact": "Y3Ge5"}, "name": "Y₃Ge₅ on InGaP₂(110)", "semiconductor": "InGaP2", "semiconductor_face": "(110)", "contact": "Y3Ge5", "contact_structure": "AlB₂ type with ordered vacancies", "contact_space_group": "P-62m", "spin": "none, so any magnetic order is left out", "terminating_element": null, "segregated_element": null, "method": "Periodic cells of alternating semiconductor and contact, each with two interfaces and its own orientation of the contact, which takes the strain. The learned potential PET-MAD chose each cell's endings and arrangement. Our DFT code then relaxed all but the semiconductor's middle in r²SCAN (PAW, 480 eV). A barrier joins r²SCAN's Fermi level to the bulk's HSE06 band edges through the electrostatic potential in that middle, with spin–orbit coupling in the valence edge. It and the interface energy are means of the cell's two interfaces. The interface energy is against the bulk semiconductor and the strained contact, whose strain energy is the learned potential's, at the chemical potentials given, which are in the middle of any range that is left free, and against the pure element for any added atoms. That with no reservoir has each cell at the potentials that favour it least, of those that the two crystals allow with the difference between the two mixed elements held as given. A relaxation has settled once its forces are under 0.12 eV/Å and the next step promises under 0.03 eV, or once they are under 0.35 eV/Å and two steps have gained under 0.03 eV.", "check_against_measurements": {"summary": "The calculated electron barriers were compared with 84 published values, for cleanly laid metals and a few silicides on 16 semiconductors, and their difference between two semiconductors under one contact was 0.42 eV off (root mean square), or 0.38 eV without two partly finished cases. Diamond, SiC, GaN and ZnO were then set aside, as their barriers had been 0.6 to 1.2 eV off in separate checks of changing the contact, and on the other eleven it was 0.30 eV off, against 0.58 eV for predicting none, with barriers that were 0.16 eV too low on average, and nearly 0.4 eV on ZnS, ZnTe and CdTe. The difference between two contacts on one III–V crystal was worse than predicting none, and so was that between two nitrides or other such compounds on Si or Ge. On Ge, counting a later comparison, six of the seven contacts that were calculated under 0.35 eV measure 0.49 to 0.60. The ordered alloys, InAs, GaSb, AlSb, AlP, BP, BAs, BeTe, CdSe, the polar faces of CdS, compound contacts on any of these but Si and Ge, hole barriers, interface energies and the effect of changing the face are unchecked.", "properties": {"electron barrier": {"bar": "missed, with an error in a change of 0.42 eV, against a bar of 0.40 and 1.50 for predicting no change, once two partly finished cases are counted", "least_change_taken_as_resolved": "0.45 eV"}}, "failed": {"a barrier's change between two contacts on one III–V crystal": "an error in a change of 0.22 eV, against a bar of 0.40 and 0.17 for predicting no change", "a barrier's change between two nitrides or other such compounds on Si or Ge": "an error in a change of 0.36 eV, against a bar of 0.40 and 0.26 for predicting no change"}}, "notes": ["every interface is clean and at 0 K; the search lets the outer 3 to 4 Å of each crystal mix, which for a reactive metal can take up most or all of the contact, as that may be only 11 Å thick", "the search is short and can miss the lowest arrangement, and the barriers have no image lowering or band bending", "the k-mesh is shifted to leave out the zone's centre, so states at a band's very edge aren't sampled; a negative barrier means that the Fermi level lies in the band, and its size is rough", "VASP supplied the band edges' small steps from the k-mesh to the true extrema, and the spin–orbit shift", "the two mixed elements' chemical potentials differ as the energies of formation of InP and GaP do, or as nearly as the contact allows", "InGaP₂ is an ordered crystal, which stands for the alloy with equal parts"], "caution": "Some of these results are doubtful; see the notes after them.", "electron_barrier_eV": 0.53, "hole_barrier_eV": 1.2, "hse06_band_gap_eV": 1.73, "interface_energy_J_per_m2": -0.19, "interface_energy_with_no_reservoir_J_per_m2": 0.71, "values_are": "means over the cells", "cells_without_a_result": 0, "barrier_standard_error_eV": 0.14, "barrier_standard_error_is": "from the 0.14 eV by which such a contact's cells usually scatter", "chemical_potentials_against_the_elements_eV": {"In": -0.35, "Ga": -0.64, "P": -0.35, "Y": -1.02, "Ge": -0.61}, "cells": [{"contact_face": "(11-20)", "contact_strains_percent": [-4.1, -4.3], "area_angstrom2": 91.5, "formula": "Ga24Ge39In27P52Y33", "electron_barrier_eV": 0.53, "hole_barrier_eV": 1.2, "interface_energy_J_per_m2": -0.19, "k_mesh": [4, 2, 1], "largest_force_eV_per_angstrom": 0.107, "relaxation_settled": true, "thickest_mixed_layer_angstrom": 2.7, "contact_atoms": 72, "contact_atoms_over_3.6_angstrom_from_the_semiconductors": 50, "structure_from_the_learned_potential": {"lattice_angstrom": [[8.004, 0.0, 0.0], [0.0, 11.427, 0.0], [0.015, -3.859, 42.808]], "species": ["Ge", "Ge", "Ge", "Ge", "Ge", "Ge", "Ge", "Ge", "Y", "Y", "Ge", "Y", "In", "Y", "Y", "Y", "Y", "In", "P", "P", "P", "P", "P", "In", "Ga", "Ga", "P", "P", "P", "Ga", "Ga", "In", "In", "In", "In", "P", "P", "P", "P", "Ga", "P", "Ga", "P", "Ga", "P", "Ga", "P", "P", "In", "P", "In", "P", "In", "P", "In", "Ga", "P", "Ga", "P", "Ga", "P", "Ga", "P", "P", "In", "P", "In", "P", "In", "P", "In", "Ga", "P", "Ga", "P", "Ga", "P", "Ga", "P", "P", "In", "P", "In", "P", "In", "P", "In", "Ga", "P", "Ga", "P", "Ga", "P", "Ga", "P", "P", "P", "P", "P", "In", "In", "In", "In", "Ga", "Ga", "Ga", "Ga", "P", "P", "P", "P", "P", "P", "P", "P", "In", "In", "In", "In", "Y", "Y", "Y", "Y", "Y", "Y", "Y", "Y", "Ge", "Ge", "Ge", "Ge", "Ge", "Ge", "Ge", "Ge", "Ge", "Ge", "Y", "Y", "Y", "Y", "Y", "Y", "Ge", "Ge", "Ge", "Ge", "Ge", "Ge", "Ge", "Ge", "Ge", "Ge", "Y", "Y", "Y", "Y", "Y", "Y", "Ge", "Ge", "Ge", "Ge", "Ge", "Ge", "Ge", "Ge", "Ge", "Ge", "Y", "Y", "Y", "Y", "Y", "Y"], "cartesian_positions_angstrom": [[1.927, 9.92, -16.95], [6.022, 9.869, -16.789], [5.977, 5.777, -16.183], [2.003, 5.729, -16.002], [4.063, 1.79, -15.29], [5.959, 8.03, -15.003], [2.013, 7.92, -14.769], [6.1, 0.698, -14.353], [1.814, 3.357, -14.58], [7.995, 9.913, -14.384], [1.89, 0.615, -14.26], [3.963, 10.059, -14.511], [6.68, 3.272, -15.026], [4.161, 6.002, -13.907], [7.824, 6.087, -13.852], [4.046, 1.449, -12.268], [-0.043, 1.452, -12.166], [2.031, 8.594, -11.97], [3.127, 4.087, -12.063], [0.921, 4.098, -12.025], [7.916, 9.958, -11.663], [4.14, 9.96, -11.736], [6.014, 5.916, -11.46], [6.009, 8.407, -10.865], [3.914, 5.418, -10.238], [0.107, 5.436, -10.224], [2.012, 1.232, -10.104], [2.018, 6.923, -10.075], [6.003, 1.255, -10.098], [3.969, 11.269, -9.738], [0.058, 11.272, -9.686], [2.011, 2.822, -8.079], [6.001, 8.41, -8.115], [6.008, 2.81, -8.063], [2.012, 8.496, -8.031], [4.029, 4.395, -8.079], [7.992, 4.393, -8.076], [4.026, 10.008, -7.833], [-0.014, 9.99, -7.808], [8.004, 0.0, -6.003], [6.003, 7.021, -6.003], [8.004, 5.714, -6.003], [6.003, 1.308, -6.003], [4.002, 0.0, -6.003], [2.001, 7.021, -6.003], [4.002, 5.714, -6.003], [2.001, 1.308, -6.003], [8.004, 10.119, -4.002], [6.003, 8.57, -4.002], [8.004, 4.406, -4.002], [6.003, 2.857, -4.002], [4.002, 10.119, -4.002], [2.001, 8.57, -4.002], [4.002, 4.406, -4.002], [2.001, 2.857, -4.002], [8.004, 0.0, -2.001], [6.003, 7.021, -2.001], [8.004, 5.714, -2.001], [6.003, 1.308, -2.001], [4.002, 0.0, -2.001], [2.001, 7.021, -2.001], [4.002, 5.714, -2.001], [2.001, 1.308, -2.001], [8.004, 10.119, 0.0], [6.003, 8.57, 0.0], [8.004, 4.406, 0.0], [6.003, 2.857, 0.0], [4.002, 10.119, 0.0], [2.001, 8.57, 0.0], [4.002, 4.406, 0.0], [2.001, 2.857, 0.0], [8.004, 0.0, 2.001], [6.003, 7.021, 2.001], [8.004, 5.714, 2.001], [6.003, 1.308, 2.001], [4.002, 0.0, 2.001], [2.001, 7.021, 2.001], [4.002, 5.714, 2.001], [2.001, 1.308, 2.001], [8.004, 10.119, 4.002], [6.003, 8.57, 4.002], [8.004, 4.406, 4.002], [6.003, 2.857, 4.002], [4.002, 10.119, 4.002], [2.001, 8.57, 4.002], [4.002, 4.406, 4.002], [2.001, 2.857, 4.002], [8.004, 0.0, 6.003], [6.003, 7.021, 6.003], [8.004, 5.714, 6.003], [6.003, 1.308, 6.003], [4.002, 0.0, 6.003], [2.001, 7.021, 6.003], [4.002, 5.714, 6.003], [2.001, 1.308, 6.003], [3.998, 10.094, 7.958], [8.0, 10.094, 7.959], [3.999, 4.399, 8.01], [-0.003, 4.398, 8.008], [6.0, 2.876, 7.978], [1.998, 2.876, 7.978], [5.998, 8.543, 8.042], [1.996, 8.542, 8.043], [3.997, 11.399, 9.896], [-0.006, 11.4, 9.897], [3.992, 5.71, 9.989], [7.994, 5.708, 9.988], [5.995, 6.997, 10.032], [1.991, 6.997, 10.032], [5.996, 1.38, 10.064], [1.994, 1.378, 10.064], [3.999, 9.808, 11.826], [-0.004, 9.808, 11.826], [3.99, 4.703, 12.152], [7.992, 4.703, 12.152], [5.991, 3.15, 12.305], [1.989, 3.149, 12.302], [6.001, 7.936, 12.41], [2.0, 7.936, 12.409], [5.999, 11.504, 12.456], [1.997, 11.502, 12.455], [3.987, 6.05, 14.631], [7.991, 6.05, 14.63], [7.996, 2.4, 14.752], [3.991, 2.4, 14.752], [3.995, 9.541, 14.796], [7.993, 9.541, 14.796], [5.993, 11.668, 15.285], [1.991, 11.671, 15.283], [1.988, 4.399, 15.91], [5.991, 4.41, 15.92], [5.991, 7.547, 16.157], [1.987, 7.542, 16.158], [5.992, 2.178, 16.969], [1.989, 2.177, 16.984], [1.99, 9.863, 17.026], [5.992, 9.862, 17.042], [7.991, 0.322, 18.092], [3.994, 0.322, 18.091], [7.991, 3.999, 18.239], [3.991, 4.003, 18.238], [7.995, 8.103, 18.315], [3.988, 8.1, 18.311], [1.987, 6.048, 18.539], [5.99, 6.04, 18.558], [1.991, 10.256, 19.683], [5.992, 10.318, 19.74], [1.99, 1.855, 19.64], [5.992, 1.895, 19.61], [1.996, 4.191, 20.488], [5.985, 4.189, 20.53], [1.992, 7.868, 20.507], [5.988, 7.883, 20.472], [7.991, 6.004, 21.581], [3.987, 6.025, 21.623], [8.012, 9.698, 21.843], [3.975, 9.696, 21.844], [8.002, 2.386, 21.826], [3.989, 2.382, 21.823], [1.999, 0.304, 22.419], [5.987, 0.322, 22.425], [1.989, 4.589, 23.268], [5.994, 4.908, 23.514], [1.882, 7.539, 23.203], [6.067, 7.681, 23.032], [1.977, 9.87, 24.267], [6.021, 9.88, 24.2], [2.038, 2.193, 24.105], [5.967, 2.309, 24.05], [8.002, 0.397, 25.026], [4.028, 0.231, 25.244], [8.038, 3.952, 25.452], [3.946, 3.976, 25.454], [7.97, 8.218, 25.663], [4.032, 7.87, 25.06]]}, "structure_relaxed_in_r2scan": {"lattice_angstrom": [[8.004, 0.0, 0.0], [0.0, 11.427, 0.0], [0.054, -3.816, 43.01]], "species": ["Ge", "Ge", "Ge", "Ge", "Ge", "Ge", "Ge", "Ge", "Y", "Y", "Ge", "Y", "In", "Y", "Y", "Y", "Y", "In", "P", "P", "P", "P", "P", "In", "Ga", "Ga", "P", "P", "P", "Ga", "Ga", "In", "In", "In", "In", "P", "P", "P", "P", "Ga", "P", "Ga", "P", "Ga", "P", "Ga", "P", "P", "In", "P", "In", "P", "In", "P", "In", "Ga", "P", "Ga", "P", "Ga", "P", "Ga", "P", "P", "In", "P", "In", "P", "In", "P", "In", "Ga", "P", "Ga", "P", "Ga", "P", "Ga", "P", "P", "In", "P", "In", "P", "In", "P", "In", "Ga", "P", "Ga", "P", "Ga", "P", "Ga", "P", "P", "P", "P", "P", "In", "In", "In", "In", "Ga", "Ga", "Ga", "Ga", "P", "P", "P", "P", "P", "P", "P", "P", "In", "In", "In", "In", "Y", "Y", "Y", "Y", "Y", "Y", "Y", "Y", "Ge", "Ge", "Ge", "Ge", "Ge", "Ge", "Ge", "Ge", "Ge", "Ge", "Y", "Y", "Y", "Y", "Y", "Y", "Ge", "Ge", "Ge", "Ge", "Ge", "Ge", "Ge", "Ge", "Ge", "Ge", "Y", "Y", "Y", "Y", "Y", "Y", "Ge", "Ge", "Ge", "Ge", "Ge", "Ge", "Ge", "Ge", "Ge", "Ge", "Y", "Y", "Y", "Y", "Y", "Y"], "cartesian_positions_angstrom": [[1.889, 9.824, -16.942], [6.013, 9.796, -17.001], [5.928, 5.672, -16.134], [1.992, 5.696, -15.909], [3.991, 1.724, -15.377], [5.938, 7.996, -15.094], [1.982, 7.97, -14.969], [6.097, 0.689, -14.439], [1.834, 3.395, -14.474], [7.945, 9.901, -14.393], [1.879, 0.609, -14.271], [3.993, 10.081, -14.563], [6.716, 3.232, -14.93], [4.142, 6.073, -13.833], [7.794, 6.069, -13.815], [4.071, 1.472, -12.309], [-0.055, 1.466, -12.182], [2.036, 8.533, -12.042], [3.132, 4.084, -11.991], [0.938, 4.094, -11.953], [7.951, 9.946, -11.667], [4.115, 9.957, -11.76], [6.018, 5.96, -11.419], [6.008, 8.449, -10.876], [3.934, 5.45, -10.202], [0.11, 5.467, -10.19], [2.016, 1.233, -10.098], [2.027, 6.943, -10.064], [5.995, 1.22, -10.102], [3.949, 11.254, -9.757], [0.08, 11.265, -9.693], [2.013, 2.823, -8.085], [6.001, 8.435, -8.108], [6.007, 2.806, -8.083], [2.015, 8.497, -8.035], [4.028, 4.396, -8.053], [7.994, 4.393, -8.05], [4.02, 10.009, -7.831], [-0.008, 9.989, -7.805], [8.004, 0.0, -6.003], [6.003, 7.021, -6.003], [8.004, 5.714, -6.003], [6.003, 1.308, -6.003], [4.002, 0.0, -6.003], [2.001, 7.021, -6.003], [4.002, 5.714, -6.003], [2.001, 1.308, -6.003], [8.004, 10.119, -4.002], [6.003, 8.57, -4.002], [8.004, 4.406, -4.002], [6.003, 2.857, -4.002], [4.002, 10.119, -4.002], [2.001, 8.57, -4.002], [4.002, 4.406, -4.002], [2.001, 2.857, -4.002], [8.004, 0.0, -2.001], [6.003, 7.021, -2.001], [8.004, 5.714, -2.001], [6.003, 1.308, -2.001], [4.002, 0.0, -2.001], [2.001, 7.021, -2.001], [4.002, 5.714, -2.001], [2.001, 1.308, -2.001], [8.004, 10.119, 0.0], [6.003, 8.57, 0.0], [8.004, 4.406, 0.0], [6.003, 2.857, 0.0], [4.002, 10.119, 0.0], [2.001, 8.57, 0.0], [4.002, 4.406, 0.0], [2.001, 2.857, 0.0], [8.004, 0.0, 2.001], [6.003, 7.021, 2.001], [8.004, 5.714, 2.001], [6.003, 1.308, 2.001], [4.002, 0.0, 2.001], [2.001, 7.021, 2.001], [4.002, 5.714, 2.001], [2.001, 1.308, 2.001], [8.004, 10.119, 4.002], [6.003, 8.57, 4.002], [8.004, 4.406, 4.002], [6.003, 2.857, 4.002], [4.002, 10.119, 4.002], [2.001, 8.57, 4.002], [4.002, 4.406, 4.002], [2.001, 2.857, 4.002], [8.004, 0.0, 6.003], [6.003, 7.021, 6.003], [8.004, 5.714, 6.003], [6.003, 1.308, 6.003], [4.002, 0.0, 6.003], [2.001, 7.021, 6.003], [4.002, 5.714, 6.003], [2.001, 1.308, 6.003], [4.001, 10.105, 7.958], [8.002, 10.104, 7.958], [4.001, 4.409, 8.01], [-0.001, 4.41, 8.011], [6.002, 2.888, 7.975], [2.0, 2.888, 7.975], [6.001, 8.552, 8.052], [2.0, 8.552, 8.052], [4.003, 11.447, 9.884], [-0.004, 11.444, 9.886], [3.998, 5.716, 10.013], [8.001, 5.719, 10.014], [5.998, 7.002, 10.036], [1.998, 7.003, 10.036], [6.002, 1.406, 10.052], [1.999, 1.404, 10.05], [4.002, 9.859, 11.776], [-0.002, 9.855, 11.78], [3.994, 4.726, 12.178], [7.998, 4.732, 12.18], [5.998, 3.154, 12.315], [1.991, 3.149, 12.308], [6.001, 7.986, 12.417], [2.013, 7.974, 12.424], [6.001, 11.513, 12.452], [1.998, 11.507, 12.444], [3.992, 5.994, 14.746], [7.995, 5.99, 14.752], [7.999, 2.285, 14.735], [3.993, 2.285, 14.737], [3.998, 9.575, 14.717], [7.994, 9.577, 14.723], [5.996, 11.635, 15.344], [1.996, 11.632, 15.326], [1.994, 4.194, 15.767], [5.994, 4.198, 15.769], [5.994, 7.739, 15.84], [1.991, 7.737, 15.838], [5.992, 2.092, 17.059], [1.993, 2.086, 17.059], [1.993, 9.84, 17.092], [5.994, 9.837, 17.105], [7.999, 0.266, 18.192], [3.99, 0.267, 18.188], [7.995, 3.946, 18.276], [3.992, 3.949, 18.276], [7.995, 8.007, 18.298], [3.99, 8.008, 18.295], [1.993, 5.961, 17.663], [5.995, 5.96, 17.678], [1.994, 10.18, 19.778], [5.998, 10.234, 19.822], [1.992, 1.893, 19.776], [6.001, 1.914, 19.76], [2.001, 4.336, 20.462], [5.988, 4.331, 20.462], [1.986, 7.71, 20.457], [5.996, 7.737, 20.46], [7.984, 6.003, 21.786], [3.999, 6.031, 21.804], [8.002, 9.677, 21.923], [3.983, 9.676, 21.915], [7.992, 2.459, 21.933], [4.004, 2.451, 21.921], [1.986, 0.33, 22.396], [5.993, 0.316, 22.412], [2.0, 4.491, 23.314], [5.981, 4.612, 23.472], [1.905, 7.679, 23.165], [6.071, 7.714, 23.134], [1.974, 9.896, 24.308], [6.02, 9.903, 24.295], [2.041, 2.153, 24.158], [5.983, 2.197, 24.18], [8.031, 0.403, 25.228], [4.001, 0.249, 25.352], [8.042, 3.884, 25.613], [3.96, 3.919, 25.612], [7.97, 8.228, 25.839], [3.994, 7.85, 25.163]]}}], "notes_on_the_results": {"notes": ["in its cell the two crystals have mixed, so the interface isn't abrupt: the barrier there is that of the mixed layer found, and not of the contact's own crystal and face, and the interface energy includes the heat of that reaction, as far as this thin cell and short search let it go", "the search could add or remove atoms at the chemical potentials given, as if from a reservoir, and the interface energy includes what that gained; had the two crystals been their only source, with pure elements left over or the alloy's proportions shifted, the same cells would give 0.71 J/m², or less if those elements reacted in turn"]}, "run_times": ["structure search with the learned potential PET-MAD (175 atoms): 664 s on 16 vCPUs (AMD EPYC).", "r²SCAN relaxation in our DFT code (175 atoms): 343 s on 16 vCPUs (AMD EPYC).", "r²SCAN single point in our DFT code (175 atoms): 175 s on 60 vCPUs (AMD EPYC)."]}